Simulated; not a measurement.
{"subject": "ZnO with Ga on 6.25% of the Zn sites (2.6×10²¹ cm⁻³)", "series": ["Dopants on 6.25% of the Zn sites of ZnO (2.6×10²¹ cm⁻³)", "Ga on Zn in ZnO"], "host": {"name": "ZnO", "space_group": "P6_3mc", "conventional_vectors_ang": {"a": [3.235, 0.0, 0.0], "b": [-1.618, 2.802, 0.0], "c": [0.0, 0.0, 5.212]}, "about": "Its lattice was relaxed beforehand in our DFT code, with r²SCAN.", "conduction_edge_at": "Γ", "valence_edge_at": "Γ"}, "cell": {"about": "One neutral dopant in a periodic cell with the undoped lattice, so the dopants form an ordered array, all of them substitutional, with no pairs, clusters or compensating defects. It doesn't show whether so much can be dissolved, or how much of it would be active in a real sample. In particular, one neutral dopant can't form a negative DX centre by taking another's electron.", "formula": "Zn15O16Ga", "nearest_dopants_apart_ang": 6.5, "vectors_ang": [[6.471, 0.0, 0.0], [3.235, 5.604, 0.0], [0.0, 0.0, 10.423]]}, "structure": {"method": "r²SCAN in VASP 6.6.1 (our patched build), on a k-mesh of 4×4×4, shifted off Γ, with our own optimiser. PBEsol first relaxed 6 starts with no symmetry in a cell of 72 atoms: the dopant on its site, with its neighbours moved out or in, with a bond broken in either of two ways, and shaken. r²SCAN then relaxed the lowest few there, each with the symmetry that it nearly had, and the best once more with no symmetry and a bond stretched. The lowest, and up to three others that might be lower at this concentration, were then relaxed in this cell. A form with less symmetry is taken only if it's lower by about 0.03 eV. In r²SCAN, a dopant whose valence differs from the replaced atom's began with a moment, and unless one is given lost it, or was lower without it. A hybrid's own relaxation, which wasn't run, might trap a carrier that this leaves free.", "site": "Zn site, beside 4 O", "point_group": "3m", "keeps_the_site's_symmetry": true, "dopant's_move_ang": 0.01, "bonds_ang": ["O 1.880", "O 1.887", "O 1.887", "O 1.887"], "the_replaced_atom's_bonds_ang": ["O 1.971", "O 1.971", "O 1.971", "O 1.978"], "atoms_near_the_dopant_ang": ["Ga 0.000 0.000 0.000", "O 0.000 0.000 1.880", "O -1.550 -0.895 -0.596", "O 0.000 1.790 -0.596", "O 1.550 -0.895 -0.596", "O 0.000 0.000 -3.217", "Zn -1.619 -0.935 -2.635", "Zn 0.000 1.869 -2.635", "Zn 1.619 -0.935 -2.635", "Zn -1.632 -0.942 2.626", "Zn 0.000 1.885 2.626", "Zn 1.632 -0.942 2.626"]}, "lattice_strain": {"method": "r²SCAN in VASP 6.6.1 (our patched build): the doped cell's stress, less the undoped cell's and corrected for the plane waves' cutoff and the forces left on its atoms, over the host's stiffness. This is the strain that would free the cell, to first order, averaged over the dopant's orientations. It includes the free carriers' own effect. The bands below are at the undoped lattice, and the gap's further change is the undoped host's under this strain, in r²SCAN.", "known_error": "Against measured lattices, for 17 dopants in Si, Ge, diamond, GaAs, GaSb and two oxides, the median error in the strain over the dopants' density was 0.25 Å³, or 9%, with every sign right, which passed our check. In those oxides, Nb's in SrTiO₃ was 1% too large, and Sn's in In₂O₃ 37% too small. It has no layered host.", "mean_linear_strain_percent": 0.243, "by_axis_percent": {"across c": 0.149, "along c": 0.43}, "linear_strain_over_the_dopants'_density_ang3": 0.92, "gap's_further_change_eV": -0.014}, "bands": {"method": "Each method is a self-consistent run in VASP 6.6.1 (our patched build) on the structure above, with a Gaussian smearing of 0.08 eV and no spin–orbit coupling. Our own script unfolds its orbitals by projecting them on the host's Bloch states. A doped cell's band edge is where most of the weight of the host's edge state has gone, so the dopant's own states may lie in the gap beyond it. Where the dopant splits degenerate states, an edge or valley is the mean of those that fold onto one k-point of the cell. Changes are from the same cell with no dopant, and an edge's own shift is against the mean potential at the cores of the host's atoms beyond the dopant's neighbours. A share on an atom is that of the weight within all the atoms' spheres. Carriers count as free where over half of their orbital (or 35%, if that gives a whole number of them) lies on the host's few states nearest the edge, or nearly all on its nearest dozen, and the edge itself holds some. Two filled orbitals that share one such state evenly count as one. The plane waves reach 430 eV, with the PAW files Ga_d_GW, O_GW and Zn_GW. The undoped host's Fermi surface for that many carriers comes from fine k-meshes of its primitive cell, in the same method, at 0 K, and gives the rigid bands' values. The unfolded band's shift and slope at one pair of k-points then give the values with the dopant, and those with the same carriers in a uniform background in its place. Those points lie away from the array's Bragg planes, on HSE06's surface for the nearest of 0.5, 1, 2 or 3 carriers in the cell. An ordered array also slows an orbital just by mixing in the host's states that it folds nearby, as a random alloy wouldn't. So the slope is divided by that which the same mixture of up to 14 of the nearest would have in the rigid bands. The Fermi level and the edges keep the array's repulsion between those states, except among nearly level ones, whose mean is taken. The optical mass is ne²/ε₀ωp², with ωp unscreened, so a measured plasma edge lies lower by about √ε∞. It has no enhancement by phonons. None of these functionals has the carriers' dynamical screening, which narrows a real doped crystal's gap, and only the hybrid has part of their exchange. The absorption edge is the lowest vertical transition that the carriers don't block, whether or not it's allowed, with no excitons or band tails. The band that holds no carriers is taken to shift as its edge does. The array folds host states near the conduction edge onto each other, and the dopant's self-consistent potential mixes them. The scattering potential is the root-mean-square matrix element between those that first become nearly level, about 1.05 eV from the edge and 0.60 Å⁻¹ apart, times the cell's volume. Where a second band is nearly level at the same wavevector, the mean includes the element with it too, which may be zero by symmetry. In the Born approximation the rate of scattering between them goes as its square. It isn't a mobility, and says nothing of scattering between other states. It's left out where the dopant mixes them strongly with further levels.", "known_error": "The masses missed our check against measured plasma energies: for 10 pairs of host and dopant, HSE06's median error was 32%, and the meta-GGAs' 19 to 34%. In HSE06, Mo in In₂O₃ got no mass, and counts as a miss. P in Ge was within 1%, Sn in In₂O₃ about 10% too light, C in GaAs 45% too heavy, and Nb in SrTiO₃ 65% too light. Two labs' masses for Al in ZnO themselves differ by a factor of 1.8. The rise of the absorption edge, or of the Fermi level over the valence edge, missed our check: for 10 donors in oxides and GaN, HSE06's was always above the measured one, by a median of 0.24 eV, or 82%, and the meta-GGAs' by 0.23 to 0.29 eV. It had the right order in 39 of the 41 pairs of one lab's samples that differ by over 0.05 eV. The gap's narrowing by carriers missed our check: for Si in β-Ga₂O₃ and Zn in GaAs, HSE06 gave only about 12% of that inferred from measurements, and the meta-GGAs about 5%. In our tests on F in ZnO and Al in Si, a cutoff of 620 eV with finer grids moved the meta-GGAs' change of gap, Fermi level and mass by at most 1%. For Al in 54 atoms of Si, a finer k-mesh moved HSE06's by 3%, 1% and under 1%. The array's shape matters. For 147 dopants in two shapes of cell, scaled to one concentration, r²SCAN's change of gap differed by a median of 0.012 eV (28% of it), and for one in ten by over 0.04 eV, or more than its own size. Between two shapes of cell, for 120 donors and acceptors in r²SCAN, the dopant's effect on the Fermi level differed by a median of 0.006 eV (2% of its depth), and for one in ten by over 0.04 eV (9%). Its effect on the mass differed by under 4% of the mass for nine in ten.", "HSE06, a screened hybrid": {"k_mesh": "3×3×3, through Γ", "spin": "It was run without spin.", "outcome": "Each dopant gives 1 free electron to the host's conduction band, or 2.6×10²¹ cm⁻³.", "undoped_gap_eV": 2.514, "gap_change_eV": -0.404, "conduction_edge": {"shift_eV": -0.45, "weight_kept_percent": 97, "on_the_dopant_percent": 6.0}, "valence_edge": {"shift_eV": -0.046, "weight_kept_percent": 82, "on_the_dopant_percent": 0.1, "split_between": [{"shift_eV": -0.61, "weight_percent": 9}, {"shift_eV": -0.046, "weight_percent": 81}]}, "free_electrons": {"with_the_dopant": {"fermi_level_above_the_conduction_edge_eV": 1.841, "fermi_level_above_the_valence_edge_eV": 3.951, "absorption_edge's_rise_eV": 1.672, "optical_mass_in_electron_masses": 0.528, "unscreened_plasma_energy_eV": 2.63}, "undoped_in_a_uniform_background": {"gap_change_eV": -0.273, "fermi_level_above_the_conduction_edge_eV": 1.854, "absorption_edge's_rise_eV": 1.816, "optical_mass_in_electron_masses": 0.53, "unscreened_plasma_energy_eV": 2.62}, "undoped_with_rigid_bands": {"fermi_level_above_the_conduction_edge_eV": 1.76, "absorption_edge's_rise_eV": 1.995, "optical_mass_in_electron_masses": 0.55, "optical_mass_by_axis": {"across c": 0.557, "along c": 0.537}, "unscreened_plasma_energy_eV": 2.57, "states_at_the_fermi_level_per_eV_cm3": 3.1e+21}}, "band_at_the_fermi_surface": {"slope_over_the_undoped_band's": 1.04, "with_only_the_seven_nearest_put_down_to_the_array": 1.04, "with_the_array's_own_slowing": 1.03, "weight_kept_percent": 97, "on_the_dopant_percent": 5.3, "mostly_in_its_shell": "s", "on_the_replaced_atom_when_undoped_percent": 2.7}, "scattering_potential_for_electrons_eV_ang3": 59.0}, "r²SCAN, a meta-GGA": {"k_mesh": "6×6×6, shifted off Γ", "spin": "It was run without spin.", "outcome": "Each dopant gives 1 free electron to the host's conduction band, or 2.6×10²¹ cm⁻³.", "undoped_gap_eV": 1.232, "gap_change_eV": -0.187, "conduction_edge": {"shift_eV": -0.222, "weight_kept_percent": 97, "on_the_dopant_percent": 5.9}, "valence_edge": {"shift_eV": -0.036, "weight_kept_percent": 81, "on_the_dopant_percent": 0.1, "split_between": [{"shift_eV": -0.589, "weight_percent": 9}, {"shift_eV": -0.036, "weight_percent": 80}]}, "free_electrons": {"with_the_dopant": {"fermi_level_above_the_conduction_edge_eV": 1.773, "fermi_level_above_the_valence_edge_eV": 2.818, "absorption_edge's_rise_eV": 1.811, "optical_mass_in_electron_masses": 0.582, "unscreened_plasma_energy_eV": 2.5}, "undoped_in_a_uniform_background": {"gap_change_eV": -0.057, "fermi_level_above_the_conduction_edge_eV": 1.785, "absorption_edge's_rise_eV": 1.954, "optical_mass_in_electron_masses": 0.583, "unscreened_plasma_energy_eV": 2.5}, "undoped_with_rigid_bands": {"fermi_level_above_the_conduction_edge_eV": 1.769, "absorption_edge's_rise_eV": 1.994, "optical_mass_in_electron_masses": 0.584, "optical_mass_by_axis": {"across c": 0.592, "along c": 0.57}, "unscreened_plasma_energy_eV": 2.5, "states_at_the_fermi_level_per_eV_cm3": 3.3e+21}, "rigid_bands'_change_with_spin_orbit_coupling": {"fermi_level's_depth_eV": 0.0, "optical_mass_percent": 0}}, "band_at_the_fermi_surface": {"slope_over_the_undoped_band's": 1.0, "with_only_the_seven_nearest_put_down_to_the_array": 1.0, "with_the_array's_own_slowing": 0.99, "weight_kept_percent": 97, "on_the_dopant_percent": 5.0, "mostly_in_its_shell": "s", "on_the_replaced_atom_when_undoped_percent": 2.6}, "scattering_potential_for_electrons_eV_ang3": 41.0}, "TASK, a meta-GGA made for band gaps": {"k_mesh": "6×6×6, shifted off Γ", "spin": "It was run without spin.", "outcome": "Each dopant gives 1 free electron to the host's conduction band, or 2.6×10²¹ cm⁻³.", "undoped_gap_eV": 2.068, "gap_change_eV": -0.273, "conduction_edge": {"shift_eV": -0.306, "weight_kept_percent": 97, "on_the_dopant_percent": 6.6}, "valence_edge": {"shift_eV": -0.033, "weight_kept_percent": 81, "on_the_dopant_percent": 0.1, "split_between": [{"shift_eV": -0.609, "weight_percent": 9}, {"shift_eV": -0.033, "weight_percent": 80}]}, "free_electrons": {"with_the_dopant": {"fermi_level_above_the_conduction_edge_eV": 1.724, "fermi_level_above_the_valence_edge_eV": 3.519, "absorption_edge's_rise_eV": 1.682, "optical_mass_in_electron_masses": 0.555, "unscreened_plasma_energy_eV": 2.56}, "undoped_in_a_uniform_background": {"gap_change_eV": -0.145, "fermi_level_above_the_conduction_edge_eV": 1.741, "absorption_edge's_rise_eV": 1.827, "optical_mass_in_electron_masses": 0.556, "unscreened_plasma_energy_eV": 2.56}, "undoped_with_rigid_bands": {"fermi_level_above_the_conduction_edge_eV": 1.711, "absorption_edge's_rise_eV": 1.943, "optical_mass_in_electron_masses": 0.559, "optical_mass_by_axis": {"across c": 0.567, "along c": 0.545}, "unscreened_plasma_energy_eV": 2.55, "states_at_the_fermi_level_per_eV_cm3": 3.2e+21}}, "band_at_the_fermi_surface": {"slope_over_the_undoped_band's": 1.01, "with_only_the_seven_nearest_put_down_to_the_array": 1.01, "with_the_array's_own_slowing": 0.99, "weight_kept_percent": 97, "on_the_dopant_percent": 5.9, "mostly_in_its_shell": "s", "on_the_replaced_atom_when_undoped_percent": 2.7}, "scattering_potential_for_electrons_eV_ang3": 52.0}, "LAK, a meta-GGA made for gaps and bonding": {"k_mesh": "6×6×6, shifted off Γ", "spin": "It was run without spin.", "outcome": "Each dopant gives 1 free electron to the host's conduction band, or 2.6×10²¹ cm⁻³.", "undoped_gap_eV": 1.464, "gap_change_eV": -0.172, "conduction_edge": {"shift_eV": -0.206, "weight_kept_percent": 97, "on_the_dopant_percent": 6.2}, "valence_edge": {"shift_eV": -0.035, "weight_kept_percent": 81, "on_the_dopant_percent": 0.1, "split_between": [{"shift_eV": -0.591, "weight_percent": 9}, {"shift_eV": -0.035, "weight_percent": 80}]}, "free_electrons": {"with_the_dopant": {"fermi_level_above_the_conduction_edge_eV": 1.736, "fermi_level_above_the_valence_edge_eV": 3.028, "absorption_edge's_rise_eV": 1.788, "optical_mass_in_electron_masses": 0.577, "unscreened_plasma_energy_eV": 2.51}, "undoped_in_a_uniform_background": {"gap_change_eV": -0.026, "fermi_level_above_the_conduction_edge_eV": 1.746, "absorption_edge's_rise_eV": 1.945, "optical_mass_in_electron_masses": 0.578, "unscreened_plasma_energy_eV": 2.51}, "undoped_with_rigid_bands": {"fermi_level_above_the_conduction_edge_eV": 1.737, "absorption_edge's_rise_eV": 1.962, "optical_mass_in_electron_masses": 0.579, "optical_mass_by_axis": {"across c": 0.585, "along c": 0.567}, "unscreened_plasma_energy_eV": 2.51, "states_at_the_fermi_level_per_eV_cm3": 3.3e+21}}, "band_at_the_fermi_surface": {"slope_over_the_undoped_band's": 1.0, "with_only_the_seven_nearest_put_down_to_the_array": 1.0, "with_the_array's_own_slowing": 0.99, "weight_kept_percent": 97, "on_the_dopant_percent": 5.3, "mostly_in_its_shell": "s", "on_the_replaced_atom_when_undoped_percent": 2.7}, "scattering_potential_for_electrons_eV_ang3": 45.0}, "agreement": "The methods agree on the number of free carriers. At the undoped lattice the gap narrows in HSE06, r²SCAN, TASK and LAK. Against the rigid bands', the optical mass changes by no more than 8% in HSE06, r²SCAN, TASK and LAK."}, "run_times": ["PBEsol relaxation of a doped cell in VASP, 6 runs (72 atoms): 377 to 683 s each on 8 vCPUs (AMD EPYC).", "r²SCAN relaxation of a doped cell in VASP, 3 runs (72 atoms): 935 to 6,525 s each on 32 vCPUs (AMD EPYC).", "r²SCAN relaxation of a doped cell in VASP (32 atoms): 421 s on 16 vCPUs (AMD EPYC).", "r²SCAN bands of the doped cell in VASP (32 atoms): 455 s on 16 vCPUs (AMD EPYC).", "r²SCAN stress of the doped cell in VASP (32 atoms): 915 s on 16 vCPUs (AMD EPYC).", "r²SCAN stress of the undoped cell in VASP (32 atoms): 1,227 s on 16 vCPUs (AMD EPYC).", "r²SCAN bands of the undoped cell in VASP (32 atoms): 494 s on 16 vCPUs (AMD EPYC).", "r²SCAN bands of the undoped cell with carriers in a uniform background in VASP (32 atoms): 445 s on 16 vCPUs (AMD EPYC).", "TASK bands of the doped cell in VASP (32 atoms): 646 s on 16 vCPUs (AMD EPYC).", "TASK bands of the undoped cell in VASP (32 atoms): 482 s on 16 vCPUs (AMD EPYC).", "TASK bands of the undoped cell with carriers in a uniform background in VASP (32 atoms): 405 s on 16 vCPUs (Intel Xeon).", "LAK bands of the doped cell in VASP (32 atoms): 575 s on 16 vCPUs (AMD EPYC).", "LAK bands of the undoped cell in VASP (32 atoms): 256 s on 16 vCPUs (AMD EPYC).", "LAK bands of the undoped cell with carriers in a uniform background in VASP (32 atoms): 278 s on 16 vCPUs (AMD EPYC).", "HSE06 bands of the doped cell in VASP (32 atoms): 3,266 s on 32 vCPUs (AMD EPYC).", "HSE06 bands of the undoped cell in VASP (32 atoms): 2,194 s on 32 vCPUs (Intel Xeon).", "HSE06 bands of the undoped cell with carriers in a uniform background in VASP (32 atoms): 1,983 s on 32 vCPUs (AMD EPYC)."]}